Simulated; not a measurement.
{"formula": "AlAs", "space_group": "F-43m", "property": "relaxed structure and ground state", "method": {"name": "BEEF-vdW", "program": "VASP 6.6.1", "in_general": "The crystal is relaxed with density functional theory in VASP, a plane-wave PAW code, using BEEF-vdW, a nonlocal van der Waals functional that was trained on molecules, solids and surfaces, with spin. DFT starts from a learned potential's guess (PET-MAD or PET-OMat) where that lies near the starting structure, and from the starting structure too where the guess goes far. A few collinear magnetic orders are tried wherever a moment survives, and the relaxation keeps the starting symmetry unless such an order lowers it. All this is at 0 K, for perfectly ordered crystals, without zero-point energy, spin–orbit coupling or a Hubbard U. VASP gives the energies, forces and stresses, and our own optimiser moves the atoms and the cell, with the stress corrected for the finite cutoff."}, "values": {"volume_Å3_per_atom": 23.65, "density_g_per_cm3": 3.58, "formation_energy_eV_per_atom": -0.495, "band_gap_eV": 1.73, "least_direct_gap_eV": 1.89, "magnetic_order": "none"}, "structure": {"cell": {"a": 5.741}, "sites": [["Al", "4a", 0, 0, 0], ["As", "4c", 0.25, 0.25, 0.25]], "relaxed_in": "BEEF-vdW", "starting_structure": "a measured one from the Crystallography Open Database", "before_relaxation": {"space_group": "F-43m", "cell": {"a": 5.661}, "sites": [["Al", "4a", 0, 0, 0], ["As", "4c", 0.25, 0.25, 0.25]]}}, "measured": ["Measured at an unlisted temperature: a = 5.661 Å (Leszczynski et al., Crystal Research and Technology 27, 97, 1992; COD 1540257). The relaxed volume is 4.3% larger."], "notes_on_the_results": {"notes": ["Relaxed AlAs: space group F-43m, 2 atoms in the primitive cell, 23.65 Å³ per atom, 3.58 g/cm³", "Neighbours: Al has 4 As at 2.49 Å [AlAs₄ tetrahedron]. As has 4 Al at 2.49 Å.", "Formation energy: −0.495 eV per atom, from fcc Al (space group Fm-3m) and grey As (space group R-3m).", "Magnetism: no moments survive from a start with parallel spins.", "Band gap (BEEF-vdW): 1.73 eV, indirect, from Γ to X. The least direct gap is 1.89 eV, at Γ."]}, "run_times": {"this_calculation": ["VASP, BEEF-vdW single point, 2 runs (2 atoms): 10 s (5×5×5 k-mesh, spin-polarised, light settings) and 10 s (432 k-points) on 16 vCPUs.", "The learned potential PET-OMat, finite-difference Hessian to precondition DFT's relaxation (2 atoms): 9 s on 4 vCPUs (AMD EPYC).", "VASP, BEEF-vdW relaxation (2 atoms, 5×5×5 k-mesh, 3 steps): 20 s on 16 vCPUs (AMD EPYC).", "VASP, BEEF-vdW single point with band energies (2 atoms, 6×6×6 k-mesh, bands at 85 k-points): 23 s on 16 vCPUs (AMD EPYC).", "Together these used 17 vCPU-minutes."]}}